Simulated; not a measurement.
{"formula": "Rh2HfGe", "space_group": "I4/mmm", "property": "electric field gradients and quadrupole couplings", "method": {"name": "r²SCAN", "program": "dft", "known_error": "In our tests on 74 crystals, 83 quadrupole couplings of various elements lay typically 10% from the measured ones, and within 25% four times in five, though small ones can be far off."}, "notes": ["The gradients are for atoms at rest. Vzz is the tensor's principal value of largest size. A coupling is the size of eQVzz/h, for the isotope's tabulated quadrupole moment Q (Stone, IAEA, INDC(NDS)-0833, 2021).", "Spin–orbit coupling is left out, which can move the gradients at and beside Hf. In our tests it moved some heavy elements' by next to nothing, and Bi's in Bi₂Se₃ by over half."], "caution": "Some of these results are doubtful; see the notes after them.", "values": {"sites": {"Rh": {"Vzz_1e21_V_per_m2": -2.77, "asymmetry": 0.0}, "Hf": {"Vzz_1e21_V_per_m2": -9.47, "asymmetry": 0.0, "isotope": "177Hf", "quadrupole_coupling_size_MHz": 772, "highest_NQR_line_MHz": 165}, "Ge": {"Vzz_1e21_V_per_m2": 3.24, "asymmetry": 0.0, "Vzz_axis": "along c", "isotope": "73Ge", "quadrupole_coupling_size_MHz": 15.4, "highest_NQR_line_MHz": 2.56}}}, "structure": {"cell": {"a": 4.058, "c": 7.434}, "sites": [["Rh", "4d", 0, 0.5, 0.25], ["Hf", "2a", 0, 0, 0], ["Ge", "2b", 0, 0, 0.5]], "relaxed_in": "r²SCAN", "starting_structure": "a calculated one from the Alexandria database"}, "ground_state": {"method": "r²SCAN", "program": "dft", "energy_above_hull_meV_per_atom": 69, "magnetic_order": "none"}, "notes_on_the_results": {"notes": ["By Löwdin's projections, Ge's p orbital along the axis of Vzz holds 0.98 electrons, and the two across it 1.01 each on average. These counts move charge from anions to cations, so they compare only between sites with like neighbours, and to about 0.03 electron. In our tests an imbalance of under 0.2 electron followed the gradient poorly.", "At Rh and Hf, a coarser mesh of k-points may change the gradient by up to a quarter, or by 0.04 × 10²¹ V/m² where it is small.", "The remaining notes are on the crystal's structure and ground state.", "Another structure of this formula, one from OQMD in space group Cmcm, lies 21 meV per atom below the crystal."]}, "run_times": {"this_property": ["r²SCAN single point with electric field gradients (4 atoms, 16,000 k-points): 18 s on 16 vCPUs (AMD EPYC).", "r²SCAN single point with electric field gradients (4 atoms, 6,400 k-points): 28 s on 4 vCPUs (AMD EPYC).", "r²SCAN single point (4 atoms, 3,456 k-points): 22 s on 4 vCPUs (AMD EPYC).", "Together these used 8.1 vCPU-minutes."]}}